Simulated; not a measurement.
{"formula": "La2Rh3PtIn2", "space_group": "P3m1", "property": "relaxed structure and formation energy", "method": {"name": "r²SCAN", "program": "dft", "known_error": "On alloys and other crystals with few anions or none in our tests, it missed measured formation enthalpies by 0.05 eV per atom and volumes by 1.5% on average. Its competing phases and elements may have used any of our builds. Put on one zero, their energies agreed within 0.13 meV per atom in nine of ten, but about one magnetic run in fifty ended in another state."}, "notes": ["A learned potential took the relaxation's first steps, and DFT finished it. No distortion of lower symmetry was looked for, except any that an order of spins or orbitals brings, so the crystal may be unstable against one.", "The values with spin–orbit coupling rest on a further run, with no atom moved. All the others leave it out.", "The hull is built from a list of measured and predicted phases of these elements, in the same method. Most of those were relaxed by a learned potential and then loosely by DFT, which in a few left the potential's cell as it was.", "In our tests the cohesive energies of 22 transition metals missed by 0.4 eV per atom on average, and a compound carries its elements' errors in proportion.", "The states at the Fermi level are averaged over about 0.1 eV.", "A label such as La1 counts that element's sites, in the structure's order.", "The formation energy is relative to double hcp La, fcc Rh, fcc Pt and tetragonal In.", "Our list of phases has no other structure of this formula, so none was compared."], "structure": {"cell": {"a": 4.571, "c": 9.378}, "sites": [["La", "1a", 0, 0, 0], ["La", "1b", "1/3", "2/3", 0.4912], ["Rh", "1a", 0, 0, 0.3222], ["Rh", "1a", 0, 0, 0.6666], ["Rh", "1b", "1/3", "2/3", 0.1695], ["Pt", "1b", "1/3", "2/3", 0.8241], ["In", "1c", "2/3", "1/3", 0.2458], ["In", "1c", "2/3", "1/3", 0.7402]], "relaxed_in": "r²SCAN", "before_relaxation": {"source": "a calculated one from the Open Quantum Materials Database", "space_group": "P3m1", "cell": {"a": 4.625, "c": 9.272}, "sites": [["La", "1a", 0, 0, 0], ["La", "1b", "1/3", "2/3", 0.492], ["Rh", "1a", 0, 0, 0.3275], ["Rh", "1a", 0, 0, 0.6618], ["Rh", "1b", "1/3", "2/3", 0.1648], ["Pt", "1b", "1/3", "2/3", 0.8304], ["In", "1c", "2/3", "1/3", 0.2462], ["In", "1c", "2/3", "1/3", 0.7408]]}}, "values": {"formation_energy_eV_per_atom": -0.747, "energy_above_hull_meV_per_atom": 79, "cohesive_energy_eV_per_atom": 5.08, "band_gap_eV": 0.0, "states_at_fermi_level_per_eV_per_atom": 0.53, "unenhanced_sommerfeld_coefficient_mJ_per_K2_per_mol_of_atoms": 1.25, "density_g_per_cm3": 9.9, "volume_Å3_per_atom": 21.21, "magnetic_order": "none", "formation_energy_with_spin_orbit_eV_per_atom": -0.738, "band_gap_with_spin_orbit_eV": 0.0, "states_at_fermi_level_with_spin_orbit_per_eV_per_atom": 0.55, "dimensions_of_bonding": 3, "is_polar": true, "nearest_neighbours_Å": {"Rh–In": 2.73, "Pt–In": 2.75, "La–Rh": 3.02}, "neighbours": {"La1": "5 Rh (1 at 3.02, 3 at 3.08 and 1 at 3.13 Å), 3 Pt at 3.11 Å and 6 In (3 at 3.50 and 3 at 3.59 Å)", "La2": "7 Rh (1 at 3.02, 3 at 3.08 and 3 at 3.11 Å), 1 Pt at 3.12 Å and 6 In (3 at 3.50 and 3 at 3.52 Å)", "Rh1": "3 In at 2.73 Å, 4 Rh (3 at 3.00 and 1 at 3.23 Å) and 4 La (1 at 3.02 and 3 at 3.08 Å)", "Rh2": "3 In at 2.73 Å, 3 Pt at 3.02 Å, 4 La (3 at 3.11 and 1 at 3.13 Å) and 1 Rh at 3.23 Å", "Rh3": "3 In at 2.73 Å, 3 Rh at 3.00 Å, 4 La (1 at 3.02 and 3 at 3.08 Å) and 1 Pt at 3.24 Å", "Pt": "3 In at 2.75 Å, 4 Rh (3 at 3.02 and 1 at 3.24 Å) and 4 La (3 at 3.11 and 1 at 3.12 Å)", "In1": "6 Rh at 2.73 Å and 6 La at 3.50 Å", "In2": "3 Rh at 2.73 Å, 3 Pt at 2.75 Å and 6 La (3 at 3.52 and 3 at 3.59 Å) [distorted icosahedron]"}, "lowest_mixture_of_other_formulas": [{"formula": "La2Rh4In3", "space_group": "Cmce", "share_of_atoms": 0.321, "formation_energy_eV_per_atom": -0.739, "structure_is_from": "OQMD"}, {"formula": "La2Rh3Pt", "space_group": "R-3m", "share_of_atoms": 0.321, "formation_energy_eV_per_atom": -0.866, "structure_is_from": "Alexandria"}, {"formula": "LaPtIn", "space_group": "P-62m", "share_of_atoms": 0.214, "formation_energy_eV_per_atom": -1.104, "structure_is_from": "the Materials Project"}, {"formula": "RhIn", "space_group": "Pm-3m", "share_of_atoms": 0.143, "formation_energy_eV_per_atom": -0.515, "structure_is_from": "the Materials Project"}], "energy_above_that_mixture_meV_per_atom": 79}, "notes_on_the_results": {"notes": ["No lower state came from starting with parallel or opposed spins."]}, "run_times": {"relaxation_and_ground_state": ["The learned potential PET-MAD, first guess at the structure, which DFT may not use (8 atoms): 15 s on 4 vCPUs (AMD EPYC).", "r²SCAN single point, 10 runs (8 atoms): from 16 s (256 k-points, light settings) to 58 s (576 k-points) on 4 vCPUs (Intel Xeon), summing to 5.7 min.", "r²SCAN single point, 2 runs (16 atoms, 128 k-points, spin-polarised, light settings): 8 to 34 s each on 16 vCPUs.", "r²SCAN relaxation (8 atoms, 243 k-points, 7 steps): 45 s on 4 vCPUs (Intel Xeon).", "r²SCAN single point with band energies (8 atoms, 375 k-points, bands at 191 k-points): 31 s on 16 vCPUs (Intel Xeon).", "r²SCAN single point with density of states (8 atoms, 144 k-points, 1,152-point k-mesh for the density of states): 44 s on 4 vCPUs (Intel Xeon).", "r²SCAN+SOC single point with density of states (8 atoms, 144 k-points, 1,152-point k-mesh for the density of states): 32 s on 16 vCPUs (Intel Xeon).", "Together these used 58 vCPU-minutes."]}}